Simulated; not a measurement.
{"formula": "Ca2InGa", "space_group": "P4/mmm", "property": "optical response and colour of a metal", "method": {"name": "r²SCAN", "program": "dft", "known_error": "In our tests on 21 metals, its reflectance near 633 nm missed the measured one by 4 percentage points in the median, but by 19 to 28 in copper, TiN and AuAl₂, and in an earlier test by 38 in VN."}, "notes": ["The spectrum is that of independent particles, without local fields or spin–orbit coupling. The free electrons' damping isn't calculated, but taken as 0.1 eV. The transitions between bands are smeared by 0.1 eV, and their lifetimes, which would smooth peaks and dips, are left out.", "A reflectance is a flat surface's at normal incidence, and the colour is that of its mirror reflection in daylight. They and ε are means over polarisations. The film is free-standing and has that mean ε, and the sunlight is AM1.5G. The sphere is far smaller than the wavelength, and a value for a range is a mean over photon energy. The dip is the lowest clear local minimum from 390 to 750 nm, and its place is only rough.", "The lowest plasmon is taken as the first energy at which ε₁ rises through zero with an ε₂ under 2, or under 5 if that zero is sharp. The strongest peak of energy loss can lie far higher. Over 8 eV ε₁ often grazes zero, so the plasmon can be many eV wide, and another zero could have counted. Its energy hasn't been tested against measurement."], "values": {"unscreened_plasma_energy_of_free_electrons_eV": 5.94, "least_unscreened_plasma_energy_over_polarisations_eV": 5.54, "polarisation_of_plasmon_and_onset": "none, as they are those of the mean ε", "lowest_plasmon_eV": 11.21, "interband_onset_eV": null, "reflectance_percent": {"450 nm": 54, "550 nm": 62, "633 nm": 70, "650 nm": 70}, "permittivity_at_633_nm": {"ε1": -11, "ε2": 11}, "dip_in_reflectance": {"wavelength_nm": 480, "reflectance_percent": 47}, "interband_ε2": {"0.5 eV": 32, "0.75 eV": 14, "1 eV": 12, "1.25 eV": 18, "1.5 eV": 19, "2 eV": 10, "3 eV": 8.6, "5 eV": 4.2}, "plasmonic_quality_−ε1/ε2_at_633_nm": 1.0, "colour_CIELAB": {"L*": 83, "a*": 7, "b*": 9, "C*": 11}, "sunlight_absorbed_by_an_opaque_piece_percent": 31, "daylight_through_a_10_nm_film_percent": 41, "width_of_hyperbolic_range_eV": 0.0, "absorption_of_a_small_sphere_in_water_um2_per_um3": {"400 to 700 nm": 25, "700 to 1350 nm": 5.4}, "mean_interband_ε2_from_800_to_2500_nm": 17}, "structure": {"cell": {"a": 3.715, "c": 7.606}, "sites": [["Ca", "2g", 0, 0, 0.2664], ["In", "1c", 0.5, 0.5, 0], ["Ga", "1d", 0.5, 0.5, 0.5]], "relaxed_in": "r²SCAN", "starting_structure": "a calculated one from the Alexandria database"}, "ground_state": {"method": "r²SCAN", "program": "dft", "energy_above_hull_meV_per_atom": 32, "magnetic_order": "none"}, "notes_on_the_results": {"notes": ["The free electrons' plasma energy is 5.94 eV (6.1 across c and 5.5 along c). With the transitions between bands, the lowest plasmon lies at 11.21 eV, where the mean ε₁ rises through zero and ε₂, with the free electrons' part, is 0.38.", "Up to 8 eV, the mean ε₂ of the transitions between bands has local peaks of 19 at 1.4 eV and 11 at 2.8 eV. It is already over 1 at 0.3 eV, the lowest energy that is looked at, so no onset is given. A clear window, in which it stays under 1 just above the plasmon, is looked for only where the plasmon lies under 5 eV.", "Between 0.5 and 5 eV, a small sphere of it in water absorbs with its most prominent peak at 2.42 eV, where its cross-section for each volume is 34 μm² per μm³ and ε is −4.1 + 7.5i for the polarisation that absorbs most. By 5 eV that cross-section has risen further, to 109. The sphere's plasmon needs ε₁ near −3.5 and a small ε₂."]}, "run_times": {"this_property": ["r²SCAN single point with independent-particle optics (4 atoms, 512 k-points, 65 bands, k·p interpolation between the k-points): 44 s on 4 vCPUs (AMD EPYC)."]}}